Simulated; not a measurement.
{"formula": "CaAu6Sn", "space_group": "P-1", "property": "electric field gradients and quadrupole couplings", "method": {"name": "r²SCAN", "program": "dft", "known_error": "These runs use's own PAW data, which differ from the ground state's."}, "notes": ["The gradients are for atoms at rest. Vzz is the tensor's principal value of largest size. A coupling is the size of eQVzz/h, for the isotope's tabulated quadrupole moment Q (Stone, IAEA, INDC(NDS)-0833, 2021). A site's number counts its element's sites in the structure's order.", "Spin–orbit coupling is left out, which can move the gradients at and beside Au and Sn. In our tests it moved some heavy elements' by next to nothing, and Bi's in Bi₂Se₃ by over half."], "caution": "Some of these results are doubtful; see the notes after them.", "values": {"sites": {"Ca": {"Vzz_1e21_V_per_m2": 1.37, "asymmetry": 0.87, "isotope": "43Ca", "quadrupole_coupling_size_MHz": 1.35, "highest_NQR_line_MHz": 0.266}, "Au1": {"Vzz_1e21_V_per_m2": 13.6, "asymmetry": 0.52, "Vzz_axis": "towards a neighbouring Ca", "isotope": "197Au", "quadrupole_coupling_size_MHz": 180, "highest_NQR_line_MHz": 93.9}, "Au2": {"Vzz_1e21_V_per_m2": 10.4, "asymmetry": 0.87, "Vzz_axis": "at 79° to its shortest bond (to Au)", "isotope": "197Au", "quadrupole_coupling_size_MHz": 137, "highest_NQR_line_MHz": 76.6}, "Au3": {"Vzz_1e21_V_per_m2": 23.7, "asymmetry": 0.69, "Vzz_axis": "at 85° to its shortest bond (to Au)", "isotope": "197Au", "quadrupole_coupling_size_MHz": 313, "highest_NQR_line_MHz": 169}, "Sn": {"Vzz_1e21_V_per_m2": 14.5, "asymmetry": 0.91}}}, "structure": {"cell": {"a": 5.48, "b": 5.402, "c": 5.965, "alpha": 79.77, "beta": 70.06, "gamma": 88.36}, "sites": [["Ca", "1a", 0, 0, 0], ["Au", "2i", 0.0169, 0.4382, 0.2493], ["Au", "2i", 0.2719, 1.0147, 0.4418], ["Au", "2i", 0.4895, 0.7387, 0.0427], ["Sn", "1h", 0.5, 0.5, 0.5]], "relaxed_in": "r²SCAN", "starting_structure": "a calculated one from the Alexandria database"}, "ground_state": {"method": "r²SCAN", "program": "dft", "energy_above_hull_meV_per_atom": 59, "magnetic_order": "none"}, "notes_on_the_results": {"notes": ["By Löwdin's projections in the DFT code, Au1's d orbitals hold 9.73 electrons, and dxy + dx²−y² − (dxz + dyz)/2 − dz² is −0.02, with z along the axis of Vzz; Au2's d orbitals hold 9.74 electrons, and dxy + dx²−y² − (dxz + dyz)/2 − dz² is 0.00, with z along the axis of Vzz; Au3's d orbitals hold 9.71 electrons, and dxy + dx²−y² − (dxz + dyz)/2 − dz² is −0.01, with z along the axis of Vzz. These counts move charge from anions to cations, so they compare only between sites with like neighbours, and to about 0.03 electron. A positive imbalance makes Vzz more positive, but uneven p orbitals, which aren't counted, often outweigh it.", "The gradient at Au1, Au2 and Au3 is less sure than the known error says. Those of linear gold(I) were 11 to 38% too small, and those of square-planar gold(III) up to 1.9 mm/s off, most of all where the measured one is near zero.", "At Ca and Sn, a coarser mesh of k-points may change the gradient by up to a quarter, or by 0.04 × 10²¹ V/m² where it is small.", "Where the asymmetry is near 1, Vzz's sign and axis say little."]}, "run_times": {"this_property": ["r²SCAN single point with electric field gradients (8 atoms, 2,640 k-points): 4.4 min on 16 vCPUs (Intel Xeon).", "r²SCAN single point with electric field gradients on a coarser k-mesh as a check (8 atoms, 1,200 k-points): 80 s on 16 vCPUs (Intel Xeon).", "r²SCAN single point (8 atoms, 567 k-points): 27 s on 16 vCPUs (AMD EPYC).", "Together these used 98 vCPU-minutes."]}}